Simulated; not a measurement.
{"title": "First ligand exchange, on α-quartz SiO₂(0001) with 9.7 geminal silanols per nm²: HfCl₄ binds at O–H and loses Cl as HCl", "sort": "first ligand exchange", "process": "Steps of this sort occur in a precursor's half-cycle of atomic layer deposition. These molecules and this surface are one of many combinations that were calculated for comparison, and need not be a working process.", "equation": "O–H* + HfCl₄ → O–HfCl₃* + HCl", "notation": "A star marks what is bound to the surface.", "surface": "α-quartz SiO₂(0001) with 9.7 geminal silanols per nm²", "molecules": ["HfCl₄, hafnium tetrachloride", "HCl, hydrogen chloride"], "series": [{"series": "on several surfaces: HfCl₄ binds at X–H and loses Cl as HCl", "what_changes": "the surface", "here": "α-quartz SiO₂(0001) with 9.7 geminal silanols per nm²"}, {"series": "on α-quartz SiO₂(0001) with 9.7 geminal silanols per nm²: MCl₄ binds at O–H and loses Cl as HCl", "what_changes": "the central atom M", "here": "Hf"}, {"series": "on α-quartz SiO₂(0001) with 9.7 geminal silanols per nm²: HfL₄ binds at O–H and loses L as HL", "what_changes": "the ligand L", "here": "Cl"}], "method": {"slab": "The slab was cut from the bulk crystal, with five planes of Si. Its lowest layers are held at the bulk's places, and their cut bonds are capped with OH. Its top was annealed with the learned potential PET-MAD-S 1.6, and r²SCAN+rVV10 then chose among several forms. The cell has r²SCAN+rVV10's own lattice constants. For this record DFT relaxed all but the 56 held atoms of the slab's 147 (Si₃₅H₂₈O₈₄), in a periodic cell of 12.88 by 12.88 Å at 120° (1.44 nm²) that is 27.5 Å high.", "dft": "Plane-wave PAW DFT in our DFT code, with a cutoff of 540 eV (around which the plane waves fade out), the Γ point alone, Gaussian smearing of 0.01 eV and a dipole correction. Each gas is one molecule in a box, at the same cutoff. Structures were converged on r²SCAN+rVV10's own forces, to 0.03 eV/Å unless a doubt says otherwise, by our optimiser, in which a learned potential only chooses the next point. Each energy is then a single point with a search for lower electronic states, magnetic ones included. The values in HSE06-D3(BJ), rev-vdW-DF2, RPBE and ωB97M-V are such single points on r²SCAN+rVV10's structures, and not those methods' own minima or saddles. RPBE has no dispersion term, so can put a state that dispersion binds, as it does a large adsorbed molecule, far too high.", "search": "Paths were searched with the potential PET-MAD (PET-MAD-S 1.6, learned from r²SCAN without spin), with D3(BJ) added. From 16 choices of reacting atoms it relaxed 192 poses with the bonds half made, tried to climb from 26 of them to saddles, and drove the bonds from 20 other starts, and found 20 paths, repeats included. The choices were of these sorts: at an OH bonded to one Si, with that group's own hydrogen; at an OH bonded to one Si, with the proton of a neighbour, an OH bonded to one Si; at an OH bonded to one Si, with that group's own hydrogen, from a start that also touches an OH bonded to one Si. A second learned potential made 149 further searches for saddles and relaxed 200 poses of the adsorbed gas. The path that is given began as the second potential's proposal. 6 of the lowest paths were then tried in DFT. The record gives one that runs downhill from the gas if there is one, and otherwise the lowest, preferring those without side reactions. Each saddle has a negative curvature in DFT, and was followed down on both sides. A lower path, or another reaction altogether, may exist. Any barrier between the gas and the path's start wasn't searched for in DFT.", "zero_point_terms": "They are harmonic, from the vibrations of 11 atoms at and around the reacting bonds, with all the others held. Each is for r²SCAN+rVV10's own states, and needn't suit a method whose value is between others.", "warnings": "The optimiser's points go through the program's interface for dynamics, which can warn of a trajectory's energy whenever the search jumps to an unrelated structure. A real change of electronic state at a given structure shows against its single point, and is then listed as a doubt."}, "known_errors": ["This sort of step missed our check against measurements. Against 4 measured apparent activation energies, of silanes with silica's OH and of water with Al–CH₃, with zero-point terms added, r²SCAN+rVV10 was off by 0.27 eV on average (31% of their mean size), and too low in 2. On the same structures the error was 0.26 eV (30%) in HSE06-D3(BJ), 0.28 eV (33%) in rev-vdW-DF2, 0.48 eV (56%) in RPBE. Of 5 differences over 0.3 eV between those cases, r²SCAN+rVV10 had the right sign in 3, and was off by 0.45 eV (55%) on average. One reference was measured in supercritical CO₂, and one is our slope through two measured rates. No barrier of a metal precursor, or on a nitride, was checked. As a rough test of energies, one molecule's ligand exchanges in r²SCAN+rVV10 released this share of a whole cycle's measured heat, which includes the film's condensation: 72% for Al₂O₃.", "In 97 random steps of this kind, searched with one potential, a second search with twice the tries found a path more than 0.1 eV lower, or one with no barrier, in 16, where barriers averaged 0.9 eV. Three slower ones hadn't ended, and neither search can find a mechanism that wasn't among its routes.", "On our structures, mostly of non-metals, VASP's single points repeated 133 of r²SCAN+rVV10's barriers to 0.008 eV on average (1% of their mean size), and 159 reaction energies to 0.012 eV (1%). A finer k-mesh moved such values by under 0.01 eV on average (under 1%), and by 0.17 eV at most.", "Energies are electronic ones, extrapolated to no smearing, with no zero-point, thermal or entropy terms and no spin–orbit coupling. They hold for this slab and coverage, and the slab's size wasn't varied for this case."], "doubts": ["Some of these results are doubtful; see the notes after them."], "reacting_bonds": {"site_and_mechanism": "at an OH bonded to one Si, with the proton of a neighbour, an OH bonded to one Si", "bonds_to_form": ["H147–Cl150", "Hf148–O122"], "bonds_to_break": ["O140–H147"], "pairs_that_the_search_drew_together": ["H129–O140"], "bonds_free_to_break_or_stay": ["Hf148–Cl150", "O122–H129"]}, "outcome": "Two saddles were found on the path. The path's largest rise is from the adsorbed complex to the products apart.", "values": [{"quantity": "barrier", "definition": "The energy of saddle 2 less that of the adsorbed complex. It's the path's largest rise from a minimum to a later saddle. The path itself starts 0.57 eV above the latter, and no barrier between those two was calculated.", "eV": {"r²SCAN+rVV10": 0.77, "HSE06-D3(BJ)": 0.76, "rev-vdW-DF2": 0.63, "RPBE": 0.55, "ωB97M-V": 0.95}, "agreement": "The slab's 4 methods with dispersion span 0.32 eV, or 42% of r²SCAN+rVV10's value.", "zero_point_term_to_add_eV": {"r²SCAN+rVV10": -0.13}}, {"quantity": "saddle's energy from the gas"}, {"quantity": "reverse barrier", "definition": "The energy of saddle 2 less that of the path's end. It's the largest such rise on the way back from the path's end.", "eV": {"r²SCAN+rVV10": 0.33, "HSE06-D3(BJ)": 0.34, "rev-vdW-DF2": 0.28, "RPBE": 0.26, "ωB97M-V": 0.5}, "agreement": "The slab's 4 methods with dispersion span 0.22 eV, or 67% of r²SCAN+rVV10's value.", "zero_point_term_to_add_eV": {"r²SCAN+rVV10": -0.02}}, {"quantity": "largest rise", "definition": "Each method's own largest rise from one state to a later one, between the reactants and the products, among the states that it calculated. In r²SCAN+rVV10 it's from the adsorbed complex to the products apart.", "eV": {"r²SCAN+rVV10": 0.88, "HSE06-D3(BJ)": 0.77, "rev-vdW-DF2": 0.66, "RPBE": 1.02, "ωB97M-V": 0.95}, "agreement": "The slab's 4 methods with dispersion span 0.29 eV, or 33% of r²SCAN+rVV10's value.", "zero_point_term_to_add_eV": {"r²SCAN+rVV10": -0.15}}, {"quantity": "adsorption energy", "definition": "The energy of the adsorbed complex less that of the reactants apart. It's negative where the gas binds, before it reacts. Only places near the reacting sites were searched.", "eV": {"r²SCAN+rVV10": -1.2, "HSE06-D3(BJ)": -1.16, "rev-vdW-DF2": -0.83, "RPBE": 0.47, "ωB97M-V": -1.33}, "agreement": "The slab's 4 methods with dispersion agree on the sign, and span 0.50 eV, or 42% of r²SCAN+rVV10's value. RPBE, without dispersion, has the opposite sign to r²SCAN+rVV10.", "zero_point_term_to_add_eV": {"r²SCAN+rVV10": 0.02}}, {"quantity": "reaction energy", "definition": "The energy of the products apart less that of the reactants apart. It's negative where the step releases energy. The surface after was relaxed from this path's end, and may not be in its lowest form.", "eV": {"r²SCAN+rVV10": -0.32, "HSE06-D3(BJ)": -0.38, "rev-vdW-DF2": -0.18, "RPBE": 0.58, "ωB97M-V": -0.43}, "agreement": "The slab's 4 methods with dispersion agree on the sign, and span 0.25 eV, or 78% of r²SCAN+rVV10's value. RPBE, without dispersion, has the opposite sign to r²SCAN+rVV10.", "zero_point_term_to_add_eV": {"r²SCAN+rVV10": -0.13}}, {"quantity": "reaction energy to the lowest product found", "definition": "The same equation's energy, to the lowest product of a separate search over sites and conformers, which a learned potential proposed and DFT relaxed. No path to that product was calculated. This case's series take this value. Its route or site, before it relaxed: at an OH bonded to one Si, with the proton of a neighbour, an OH bonded to one Si. In it O123 is bonded to H144, Si88 and Hf148; O137 is bonded to Si89 and Hf148; H144 is bonded to O123; Hf148 is bonded to O137, O123, Cl152, Cl151 and Cl150.", "eV": {"r²SCAN+rVV10": -0.64, "HSE06-D3(BJ)": -0.7, "rev-vdW-DF2": -0.44, "RPBE": 0.35, "ωB97M-V": -0.76}, "agreement": "The slab's 4 methods with dispersion agree on the sign, and span 0.32 eV, or 50% of r²SCAN+rVV10's value. RPBE, without dispersion, has the opposite sign to r²SCAN+rVV10."}, {"quantity": "reaction energy before anything leaves", "definition": "The energy of the path's end less that of the reactants apart.", "eV": {"r²SCAN+rVV10": -0.76, "HSE06-D3(BJ)": -0.73, "rev-vdW-DF2": -0.49, "RPBE": 0.76, "ωB97M-V": -0.87}, "agreement": "The slab's 4 methods with dispersion agree on the sign, and span 0.38 eV, or 50% of r²SCAN+rVV10's value. RPBE, without dispersion, has the opposite sign to r²SCAN+rVV10.", "zero_point_term_to_add_eV": {"r²SCAN+rVV10": -0.08}}, {"quantity": "desorption energy of what leaves", "definition": "The energy of the products apart less that of the path's end. It includes the surface's relaxation afterwards, and no barrier to it was searched for.", "eV": {"r²SCAN+rVV10": 0.44, "HSE06-D3(BJ)": 0.35, "rev-vdW-DF2": 0.31, "RPBE": -0.18, "ωB97M-V": 0.45}, "agreement": "The slab's 4 methods with dispersion agree on the sign, and span 0.14 eV, or 32% of r²SCAN+rVV10's value. RPBE, without dispersion, has the opposite sign to r²SCAN+rVV10.", "zero_point_term_to_add_eV": {"r²SCAN+rVV10": -0.05}}], "rate_constants": {"about": "log₁₀ of rates in s⁻¹ over one saddle at one site, by harmonic transition-state theory. Each takes its method's energies, and r²SCAN+rVV10's quantum vibrations of the atoms that the zero-point terms cover, with those under 50 cm⁻¹ raised to that. The spread is that of the methods with dispersion. It isn't the whole error, since tunnelling, other paths, anharmonic motion and the other atoms' entropy are left out. None is given where a barrier is too low for the theory, or from a molecule that the method binds by under 3kT. They haven't been checked against measurements, and aren't rates of growth or etching.", "tables": [{"of": "From the gas over saddle 2. It's for a free site and an ideal gas at 1 Torr, and holds while adsorbed molecules mostly desorb again. None is given where they would mostly fill the site. The products lie above this saddle, so the whole step can be far slower.", "rates": [{"celsius": 100, "log10_per_second": {"r²SCAN+rVV10": null, "HSE06-D3(BJ)": null, "rev-vdW-DF2": 3.6, "RPBE": -12.9, "ωB97M-V": null}}, {"celsius": 200, "log10_per_second": {"r²SCAN+rVV10": null, "HSE06-D3(BJ)": null, "rev-vdW-DF2": 2.9, "RPBE": -10.1, "ωB97M-V": null}}, {"celsius": 300, "log10_per_second": {"r²SCAN+rVV10": 4.4, "HSE06-D3(BJ)": 4.1, "rev-vdW-DF2": 2.4, "RPBE": -8.3, "ωB97M-V": 3.9}, "spread_in_decades": 2.0}, {"celsius": 400, "log10_per_second": {"r²SCAN+rVV10": 3.8, "HSE06-D3(BJ)": 3.5, "rev-vdW-DF2": 2.1, "RPBE": -7.0, "ωB97M-V": 3.4}, "spread_in_decades": 1.7}]}, {"of": "From the adsorbed complex over saddle 2. The molecule can desorb instead, so this doesn't rank gases by how readily they react. The products lie above this saddle, so the whole step can be far slower.", "rates": [{"celsius": 100, "log10_per_second": {"r²SCAN+rVV10": 3.9, "HSE06-D3(BJ)": 4.0, "rev-vdW-DF2": 5.8, "RPBE": null, "ωB97M-V": 1.4}, "spread_in_decades": 4.4}, {"celsius": 200, "log10_per_second": {"r²SCAN+rVV10": 5.7, "HSE06-D3(BJ)": 5.8, "rev-vdW-DF2": 7.2, "RPBE": null, "ωB97M-V": 3.7}, "spread_in_decades": 3.5}, {"celsius": 300, "log10_per_second": {"r²SCAN+rVV10": 6.9, "HSE06-D3(BJ)": 6.9, "rev-vdW-DF2": 8.1, "RPBE": null, "ωB97M-V": 5.3}, "spread_in_decades": 2.8}, {"celsius": 400, "log10_per_second": {"r²SCAN+rVV10": 7.7, "HSE06-D3(BJ)": 7.7, "rev-vdW-DF2": 8.8, "RPBE": null, "ωB97M-V": 6.3}, "spread_in_decades": 2.5}]}, {"of": "Backwards from the path's end over saddle 2. The molecule can desorb instead, so this doesn't rank gases by how readily they react.", "rates": [{"celsius": 100, "log10_per_second": {"r²SCAN+rVV10": 7.9, "HSE06-D3(BJ)": 7.8, "rev-vdW-DF2": 8.5, "RPBE": null, "ωB97M-V": 5.6}, "spread_in_decades": 2.9}, {"celsius": 200, "log10_per_second": {"r²SCAN+rVV10": 8.7, "HSE06-D3(BJ)": 8.6, "rev-vdW-DF2": 9.2, "RPBE": null, "ωB97M-V": 6.9}, "spread_in_decades": 2.3}, {"celsius": 300, "log10_per_second": {"r²SCAN+rVV10": 9.2, "HSE06-D3(BJ)": 9.1, "rev-vdW-DF2": 9.6, "RPBE": null, "ωB97M-V": 7.7}, "spread_in_decades": 1.9}, {"celsius": 400, "log10_per_second": {"r²SCAN+rVV10": 9.6, "HSE06-D3(BJ)": 9.5, "rev-vdW-DF2": 9.9, "RPBE": null, "ωB97M-V": 8.3}, "spread_in_decades": 1.6}]}]}, "notes": ["Where two minima follow each other on the path, the saddle between them wasn't located. They can differ in conformation or in bonding."], "states": {"about": "All of these are r²SCAN+rVV10's, unless a key names another method. An atom's number is its place in the cell, and a bonded neighbour is any atom within about 1.3 times the sum of the covalent radii, which at a saddle can be a mere contact. Energies count from the surface before the step, with any arriving gas far away. An imaginary wavenumber is from DFT's curvature along a direction that the optimiser's model gave, so its size is a lower limit. Stiff vibrations are the harmonic ones above 1300 cm⁻¹, of the atoms around the reacting bonds alone. A slab's gap and edges are those of the whole thin slab at its k-points, surface states and underside included, so they aren't the material's own. Where a molecule has no bound empty level, its LUMO is a state of its box. The dipole is the whole cell's, and is positive where its positive end is on top.", "in_order": [{"state": "the surface before the step", "is": "a minimum", "lengths_Å": {"O140–H147": 0.98, "H129–O140": 2.03, "O122–H129": 0.97}, "stiff_vibrations_per_cm": [3456, 3599], "bonded_neighbours_Å": {"O122": "H129 0.97, Si87 1.64", "H129": "O122 0.97", "O140": "H147 0.98, Si85 1.62", "H147": "O140 0.98"}, "bader_charges_e": {"O122": -1.47, "H129": 0.64, "O140": -1.5, "H147": 0.66}, "gap_eV": {"r²SCAN+rVV10": 6.47, "HSE06-D3(BJ)": 7.65}, "band_edges_from_the_vacuum_eV": {"r²SCAN+rVV10": {"highest_filled": -8.38, "lowest_empty": -1.91}, "HSE06-D3(BJ)": {"highest_filled": -9.3, "lowest_empty": -1.64}}, "dipole_e_Å": -0.06}, {"state": "the arriving gas", "is": "a molecule of HfCl₄", "lengths_Å": {"Hf148–Cl150": 2.3}, "bonded_neighbours_Å": {"Hf148": "Cl150 2.30, Cl149 2.30, Cl151 2.30, Cl152 2.30", "Cl150": "Hf148 2.30"}, "bader_charges_e": {"Hf148": 2.39, "Cl150": -0.6}, "homo_lumo_gap_eV": {"r²SCAN+rVV10": 5.88, "HSE06-D3(BJ)": 6.82}}, {"state": "the adsorbed complex", "is": "a minimum off the path, the lowest that was found with the gas whole, which may lie at another site", "energy_eV": -1.2, "lengths_Å": {"Hf148–Cl150": 2.38, "Hf148–O123": 2.29, "Hf148–O137": 2.38}, "stiff_vibrations_per_cm": [3598, 3636], "bonded_neighbours_Å": {"O123": "H130 0.99, Si88 1.68, Hf148 2.29", "O137": "H144 0.98, Si89 1.67, Hf148 2.38", "Hf148": "O123 2.29, O137 2.38, Cl152 2.32, Cl149 2.35, Cl150 2.38, Cl151 2.44", "Cl150": "Hf148 2.38"}, "bader_charges_e": {"O123": -1.48, "O137": -1.47, "Hf148": 2.53, "Cl150": -0.65, "sum over the atoms from the gas": -0.05}, "gap_eV": {"r²SCAN+rVV10": 5.24, "HSE06-D3(BJ)": 6.2}, "dipole_e_Å": -0.68, "other_bonds_since_the_reactants": "O123–Hf148 and O137–Hf148 formed"}, {"state": "the path's start", "is": "a minimum", "energy_eV": -0.64, "lengths_Å": {"H147–Cl150": 1.82, "Hf148–O122": 1.93, "O140–H147": 1.04, "H129–O140": 1.09, "Hf148–Cl150": 2.51, "O122–H129": 3.98}}, {"state": "saddle 1", "is": "a saddle", "energy_eV": -0.57, "lengths_Å": {"H147–Cl150": 2.0, "Hf148–O122": 1.91, "O140–H147": 1.0, "H129–O140": 1.42, "Hf148–Cl150": 2.47, "O122–H129": 4.24}, "angles_deg": {"O140–H147–Cl150": 159, "Hf148–Cl150–H147": 94, "Cl150–Hf148–O122": 99, "H129–O122–Hf148": 94}, "imaginary_wavenumber_per_cm": 23, "stiff_vibrations_per_cm": [1381, 2054, 3083], "bonded_neighbours_Å": {"O122": "Si87 1.60, Hf148 1.91", "H129": "O126 1.06", "O140": "H147 1.00, Si85 1.64", "H147": "O140 1.00", "Hf148": "O122 1.91, Cl151 2.37, Cl149 2.39, Cl152 2.46, Cl150 2.47", "Cl150": "Hf148 2.47"}, "bader_charges_e": {"O122": -1.48, "H129": 0.69, "O140": -1.47, "H147": 0.64, "Hf148": 2.52, "Cl150": -0.69}, "gap_eV": {"r²SCAN+rVV10": 4.78, "HSE06-D3(BJ)": 5.65}, "dipole_e_Å": -0.81, "other_bonds_since_the_reactants": "O126–H129 formed"}, {"state": "intermediate 1", "is": "a minimum", "energy_eV": -0.68, "lengths_Å": {"H147–Cl150": 1.97, "Hf148–O122": 1.97, "O140–H147": 1.0, "H129–O140": 1.47, "Hf148–Cl150": 2.46, "O122–H129": 4.35}, "other_bonds_since_the_reactants": "O126–H129 formed"}, {"state": "saddle 2", "is": "a saddle", "energy_eV": -0.43, "lengths_Å": {"H147–Cl150": 1.4, "Hf148–O122": 1.93, "O140–H147": 1.44, "H129–O140": 1.01, "Hf148–Cl150": 2.7, "O122–H129": 3.93}, "angles_deg": {"O140–H147–Cl150": 162, "Hf148–Cl150–H147": 75, "Cl150–Hf148–O122": 146, "H129–O122–Hf148": 62}, "imaginary_wavenumber_per_cm": 86, "stiff_vibrations_per_cm": [1594, 2822], "bonded_neighbours_Å": {"O122": "Si87 1.62, Hf148 1.93", "H129": "O140 1.01", "O140": "H129 1.01, Si85 1.66", "H147": "Cl150 1.40", "Hf148": "O122 1.93, Cl149 2.30, Cl151 2.37, Cl152 2.41, Cl150 2.70", "Cl150": "H147 1.40, Hf148 2.70"}, "bader_charges_e": {"O122": -1.48, "H129": 0.68, "O140": -1.47, "H147": 0.47, "Hf148": 2.51, "Cl150": -0.49}, "gap_eV": {"r²SCAN+rVV10": 5.52, "HSE06-D3(BJ)": 6.5}, "dipole_e_Å": -0.33}, {"state": "intermediate 2", "is": "a minimum", "energy_eV": -0.76, "lengths_Å": {"H147–Cl150": 1.3, "Hf148–O122": 1.94, "O140–H147": 2.86, "H129–O140": 1.01, "Hf148–Cl150": 2.88, "O122–H129": 3.69}, "other_bonds_since_the_reactants": "O140–Hf148 formed"}, {"state": "the path's end", "is": "a minimum", "energy_eV": -0.76, "lengths_Å": {"H147–Cl150": 1.29, "Hf148–O122": 1.94, "O140–H147": 3.55, "H129–O140": 1.0, "Hf148–Cl150": 2.85, "O122–H129": 3.68}, "stiff_vibrations_per_cm": [2843, 3022], "bonded_neighbours_Å": {"O122": "Si87 1.63, Hf148 1.94", "H129": "O140 1.00", "O140": "H129 1.00, Si85 1.67, Hf148 2.35", "H147": "Cl150 1.29", "Hf148": "O122 1.94, O140 2.35, Cl149 2.33, Cl152 2.39, Cl151 2.40, Cl150 2.85", "Cl150": "H147 1.29, Hf148 2.85"}, "bader_charges_e": {"O122": -1.48, "H129": 0.67, "O140": -1.51, "H147": 0.35, "Hf148": 2.55, "Cl150": -0.31}, "gap_eV": {"r²SCAN+rVV10": 5.14, "HSE06-D3(BJ)": 6.12}, "dipole_e_Å": -0.21, "other_bonds_since_the_reactants": "O140–Hf148 formed"}, {"state": "the surface after the step", "is": "a minimum", "lengths_Å": {"Hf148–O122": 1.94, "H129–O140": 1.0, "O122–H129": 3.61}, "stiff_vibrations_per_cm": [3091], "bonded_neighbours_Å": {"O122": "Si87 1.63, Hf148 1.94", "H129": "O140 1.00", "O140": "H129 1.00, Si85 1.66, Hf148 2.39", "Hf148": "O122 1.94, O140 2.39, Cl149 2.33, Cl151 2.34, Cl152 2.35"}, "bader_charges_e": {"O122": -1.49, "H129": 0.67, "O140": -1.51, "Hf148": 2.53}, "gap_eV": {"r²SCAN+rVV10": 5.3, "HSE06-D3(BJ)": 6.27}, "band_edges_from_the_vacuum_eV": {"r²SCAN+rVV10": {"highest_filled": -8.1, "lowest_empty": -2.8}, "HSE06-D3(BJ)": {"highest_filled": -8.72, "lowest_empty": -2.45}}, "dipole_e_Å": -0.5, "other_bonds_since_the_reactants": "O140–Hf148 formed"}, {"state": "the leaving gas", "is": "a molecule of HCl", "lengths_Å": {"H147–Cl150": 1.28}, "stiff_vibrations_per_cm": [2970], "bonded_neighbours_Å": {"H147": "Cl150 1.28", "Cl150": "H147 1.28"}, "bader_charges_e": {"H147": 0.29, "Cl150": -0.29}, "homo_lumo_gap_eV": {"r²SCAN+rVV10": 7.77, "HSE06-D3(BJ)": 8.29}}]}, "structures": {"about": "Positions in Å of the reacting groups and the atoms that hold them, with the vacuum along +z. The slab is periodic in its plane, so two bonded atoms may be printed a cell apart. The minima and saddles are r²SCAN+rVV10's.", "the path's start": "Si85 -4.05 10.48 14.25; Si87 0.74 8.74 14.31; O122 -0.10 9.30 15.56; O126 -4.03 6.70 15.12; H129 -3.84 8.04 15.01; O140 -3.53 9.09 15.04; H147 -3.05 9.22 15.96; Hf148 0.06 9.81 17.42; Cl149 2.38 10.44 17.08; Cl150 -2.40 9.37 17.65; Cl151 0.58 8.03 18.82; Cl152 -0.41 12.04 18.17", "saddle 1": "Si85 -4.06 10.47 14.29; Si87 0.77 8.71 14.28; O122 -0.11 9.28 15.49; O126 -4.15 6.64 15.10; H129 -4.01 7.69 15.04; O140 -3.66 9.07 15.05; H147 -3.23 9.11 15.95; Hf148 -0.29 9.52 17.38; Cl149 1.71 10.78 17.76; Cl150 -2.50 8.47 17.70; Cl151 0.68 7.56 18.29; Cl152 -1.56 11.62 17.37", "saddle 2": "Si85 -4.06 10.48 14.30; Si87 0.71 8.81 14.34; O122 -0.11 9.55 15.52; O126 -4.03 6.67 15.13; H129 -3.78 8.22 15.06; O140 -3.58 9.19 15.25; H147 -3.87 9.22 16.66; Hf148 -1.21 9.40 17.10; Cl149 0.25 9.65 18.87; Cl150 -3.73 9.12 18.05; Cl151 -1.34 7.03 16.99; Cl152 -1.99 11.66 16.90", "the path's end": "Si85 -3.97 10.46 14.34; Si87 0.68 8.85 14.30; O122 -0.22 9.67 15.38; O126 -4.05 6.71 15.14; H129 -3.64 8.31 15.20; O140 -3.27 9.24 15.24; H147 -3.58 7.84 18.48; Hf148 -1.53 9.50 16.80; Cl149 -0.12 9.76 18.64; Cl150 -3.81 9.11 18.47; Cl151 -1.58 7.11 16.98; Cl152 -2.33 11.75 16.91"}, "notes_on_the_results": {"doubts": ["The path's start lies 0.57 eV above the adsorbed complex. No path up to it was converged, so a higher saddle may lie there. Or a much easier way may start from that complex.", "The path starts where O122–H129 parted already. No path up to there was converged, so a higher saddle may come first."]}, "run_times": ["search for the step's paths with the learned potential PET-MAD and D3(BJ) (152 atoms): 6,941 s on 16 vCPUs (AMD EPYC).", "first guesses at the step's saddles with the learned potential PET-MAD and D3(BJ) (152 atoms): 484 s on 16 vCPUs (AMD EPYC).", "searches for saddles and their ends with a learned potential, and not DFT, 3 runs (152 atoms): 12 to 141 s each on one shared H100.", "turning groups about their bonds, with no energies: 4 s on 4 vCPUs (AMD EPYC).", "relaxations with a learned potential, and not DFT, 2 runs (150 to 152 atoms): 27 to 47 s each on one shared H100.", "checks of the proposed structures with the learned potential PET-MAD and D3(BJ), 2 runs (152 atoms): 40 to 351 s each on 8 vCPUs (AMD EPYC, Intel Xeon).", "r²SCAN+rVV10 relaxation in our DFT code, with the learned potential PET-MAD choosing the steps, 10 runs (147 to 152 atoms): 59 to 214 s each on 16 vCPUs (AMD EPYC, Intel Xeon).", "r²SCAN+rVV10 single point in our DFT code, with a search for lower electronic states, 16 runs (147 to 152 atoms): 66 to 196 s each on 16 vCPUs (AMD EPYC, Intel Xeon).", "r²SCAN+rVV10 relaxation of a molecule in our DFT code, with the learned potential PET-MAD choosing the steps, 2 runs (2 to 5 atoms): 17 to 20 s each on 8 vCPUs (AMD EPYC).", "r²SCAN+rVV10 single point of a molecule in our DFT code, with a search for lower electronic states, 2 runs (2 to 5 atoms): 19 to 31 s each on 8 vCPUs (AMD EPYC).", "r²SCAN+rVV10 search for saddles and their ends in our DFT code, with the learned potential PET-MAD choosing the steps, 3 runs (152 atoms): 2,709 to 7,256 s each on 16 vCPUs (AMD EPYC).", "search for the lowest product with the learned potential PET-MAD and D3(BJ) (152 atoms): 488 s on 16 vCPUs (AMD EPYC).", "rev-vdW-DF2 single point in our DFT code, with a search for lower electronic states, 2 runs (147 to 150 atoms): 57 to 65 s each on 16 vCPUs (AMD EPYC, Intel Xeon).", "RPBE single point in our DFT code, with a search for lower electronic states, 2 runs (147 to 150 atoms): 51 to 59 s each on 16 vCPUs (AMD EPYC).", "HSE06-D3(BJ) single point in our DFT code, with a search for lower electronic states (150 atoms): 14 s on one H100.", "ωB97M-V single point in our DFT code, with a search for lower electronic states, 2 runs (147 to 150 atoms): 27 to 32 s each on one H200.", "rev-vdW-DF2 single point of a molecule in our DFT code, with a search for lower electronic states, 2 runs (2 to 5 atoms): 11 to 22 s each on 8 vCPUs (AMD EPYC).", "RPBE single point of a molecule in our DFT code, with a search for lower electronic states, 2 runs (2 to 5 atoms): 6 to 8 s each on 8 vCPUs (AMD EPYC).", "HSE06-D3(BJ) single point of a molecule in our DFT code, with a search for lower electronic states, 2 runs (2 to 5 atoms): 8 to 24 s each on 8 vCPUs (AMD EPYC).", "ωB97M-V single point of a molecule in our DFT code, with a search for lower electronic states, 2 runs (2 to 5 atoms): 25 to 49 s each on 8 vCPUs (AMD EPYC).", "HSE06-D3(BJ) single point in our DFT code, with a search for lower electronic states (147 atoms): 14 s on one H200.", "rev-vdW-DF2 single points on 5 structures in our DFT code, with a search for lower electronic states (152 atoms): 338 s on 16 vCPUs (AMD EPYC).", "RPBE single points on 5 structures in our DFT code, with a search for lower electronic states (152 atoms): 253 s on 16 vCPUs (AMD EPYC).", "HSE06-D3(BJ) single points on 5 structures in our DFT code, with a search for lower electronic states (152 atoms): 58 s on one H200.", "ωB97M-V single points on 5 structures in our DFT code, with a search for lower electronic states (152 atoms): 185 s on one H200.", "r²SCAN+rVV10 force constants by finite differences in our DFT code, 6 runs (147 to 152 atoms): 398 to 921 s each on 16 vCPUs (AMD EPYC).", "r²SCAN+rVV10 force constants by finite differences in our DFT code, 2 runs (2 to 5 atoms): 22 to 82 s each on 8 vCPUs (AMD EPYC)."]}